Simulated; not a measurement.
{"formula": "CePaO4", "space_group": "I4_1/amd", "property": "electric field gradients and quadrupole couplings", "method": {"name": "r²SCAN", "program": "dft", "known_error": "In our tests on 74 crystals, none a known magnet or with a U, 83 quadrupole couplings lay typically 10% from the measured ones, but small ones can be far off, and in four salts with nearly degenerate d orbitals Fe's Mössbauer splittings were mostly 1.6 to 3 times too large."}, "notes": ["The gradients are for atoms at rest. Vzz is the tensor's principal value of largest size. A coupling is the size of eQVzz/h, for the isotope's tabulated quadrupole moment Q (Stone, IAEA, INDC(NDS)-0833, 2021).", "Spin–orbit coupling is left out, which can move the gradients at and beside Ce and Pa. In our tests it moved some heavy elements' by next to nothing, and Bi's in Bi₂Se₃ by over half.", "The remaining notes are on the crystal's structure and ground state.", "Few compounds of Pa have been made, so a missing competing phase is likelier than usual.", "r²SCAN leaves the 4f electron of trivalent Ce at the Fermi level, which can make an insulator a metal. A partly filled 4f shell has several states in r²SCAN, and a calculation can end in one that is up to 0.1 eV per atom above the lowest.", "Without a U, r²SCAN can turn an insulating oxide or halide with moments into a metal.", "r²SCAN can give a metal moments that are too large, or that the real one lacks, and can choose the wrong order."], "caution": "The crystal's structure or ground state is in some doubt; see the notes after the results.", "values": {"sites": {"Ce": {"Vzz_1e21_V_per_m2": null}, "Pa": {"Vzz_1e21_V_per_m2": null}, "O": {"Vzz_1e21_V_per_m2": 1.14, "asymmetry": 0.45, "isotope": "17O", "quadrupole_coupling_size_MHz": 0.704, "highest_NQR_line_MHz": 0.204}}}, "structure": {"origin_choice": 2, "cell": {"a": 5.498, "c": 10.873}, "sites": [["Ce", "4a", 0, 0.75, 0.125], ["Pa", "4b", 0, 0.25, 0.375], ["O", "16f", 0.2676, 0, 0]], "relaxed_in": "r²SCAN", "starting_structure": "a calculated one from the Materials Project"}, "ground_state": {"method": "r²SCAN", "program": "dft", "energy_above_hull_meV_per_atom": 21, "magnetic_order": "ferromagnetic", "kind_of_order_is_decided_in_this_method": false}, "notes_on_the_results": {"notes": ["In 10²¹ V/m², Vzz comes out as +1.6 (asymmetry 0.11) at Ce and −4.77 (asymmetry 0.12) at Pa. That isn't given as a value, since the f shell may be partly filled, and this calculation can't be relied on for which of its orbitals are filled.", "By Löwdin's projections, O's p orbital along the axis of Vzz holds 1.59 electrons, and the two across it 1.62 each on average. These counts move charge from anions to cations, so they compare only between sites with like neighbours, and to about 0.03 electron. In our tests an imbalance of under 0.2 electron followed the gradient poorly.", "The gradients are those of the magnetic state, whose order, uneven filling of the orbitals or slight distortion can give a site a gradient or an asymmetry that the structure's symmetry forbids. Where it makes a site's atoms differ, the largest is given. Vzz runs from +1.09 to +1.14 at O. An NQR line leaves out the hyperfine field of that order, which would split it.", "The remaining notes are on the crystal's structure and ground state.", "The crystal lies 21 meV per atom above another structure of this formula, one from Alexandria in space group R-3m.", "The magnetic order is undecided, since the lowest states are too close to rank with confidence.", "In its magnetic order, a distortion strains the crystal by up to 0.3%, which is averaged out in the structure that is given.", "Spin–orbit coupling takes the ground state's density of states at the Fermi level from 0.32 to 0.39 per eV per atom."]}, "run_times": {"this_property": ["r²SCAN single point with electric field gradients, 2 runs (24 atoms, spin-polarised): 2.7 min (288 k-points) and 9.1 min (576 k-points) on 16 vCPUs.", "r²SCAN single point (24 atoms, 300 k-points, spin-polarised): 5.3 min on 16 vCPUs (Intel Xeon).", "Together these used 4.5 vCPU-hours."]}}